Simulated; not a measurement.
{"material": "amorphous La₂O₃", "defect": "Ce in place of La", "method": "These results are calculated by density functional theory, in the hybrid HSE06 unless a key names another functional. The film is modelled by 6 periodic cells, with no surface, which were chosen from 9 for a low energy and a wide gap. First the learned potential PET-MAD-S 1.6 quenched them from the melt at about 400 K/ps, with springs to keep hot anions from pairing. r²SCAN then aged each by keeping whichever of over 100 local disturbances lowered it, and r²SCAN+rVV10 relaxed it to zero stress. Plain r²SCAN then relaxed its atoms once more. Each site is a random La atom of a cell. The film only relaxes about the defect, and isn't melted or annealed with it, so an impurity that was there during growth may be bonded otherwise. Our plane-wave PAW DFT code relaxed each charge at fixed volume and spin, first in r²SCAN (500 eV) from distorted starts and from the neighbouring charges' structures, and then in HSE06 (450 eV) from the best of those, at Γ. Spin–orbit coupling and zero-point motion are left out. Charged cells have Kumagai and Oba's correction, and vertical levels that of Gake et al., both in our own code, with the film's dielectric constants from perturbation theory in r²SCAN, at Γ in one to three of its cells.", "known_error": "In our tests, mostly on vacancies, H and main-group guests in oxides and nitrides, a site's thermodynamic level in HSE06 moved by 0.05 eV in VASP at the same structures (root mean square), by 0.2 in a cell four times as large, and by 0.2 with 60% more starts, which moved a mean of six sites by 0.1. Most hardly moved, and a few by 1 eV or more. Those starts moved HSE06's vertical levels by 0.4 eV, and formation energies in both HSE06 and r²SCAN by 0.2, apart from two sites in Si₃N₄. Where we compared them, HSE06's gaps of such cells lay from about 1.5 eV under measured ones (SiO₂ and AlN) to about 1 over (Nb₂O₅), so whether a level near an edge is in a real film's gap isn't settled.", "check_against_measurements": "In HSE06, eleven vertical levels in amorphous oxides were 0.9 eV from measured absorption, photoemission and detrapping energies (root mean square), which misses our bar of 0.6, though an absorption also has the attraction that these leave out. The error in a change was 1.2 eV, against 2.1 for predicting none. HSE06's thermodynamic levels in two silicate glasses failed against redox potentials in melts: under 80% of pairs were in order, and changes were worse than predicting none. A melt compensates each charge and these cells don't, and the errors follow the defect's charge, by about 1 eV for each unit.", "definitions": "A level is the Fermi level at which two relaxed charges are equal in energy, whatever barrier lies between them. A vertical level keeps the atoms of its first charge, and has no attraction between electron and hole. Each method's edges are its own highest filled and lowest empty levels of the same cell with nothing added. They can be tail states, and they and the film's own traps can lie on the miscoordinated atoms that a fast quench leaves. U is the level at which a charge gains an electron less that at which it loses one. It is given only at sites where every carrier is on or beside the defect, and the spin on the Ce changes in both steps with no bond between anions made or broken, so its mean needn't be the difference of the mean levels. A carrier counts as spread if under about half of it lies in a sphere of 15 atoms' volume. So small a cell can't hold a shallow, hydrogen-like state. A state with no unpaired electron is spin-restricted. Each method has its own state of each charge, which is the lowest that it found, except that one with a spread carrier has to be 0.7 eV lower to count, and one with a carrier trapped elsewhere 0.5 eV. Charges that weren't tried can be lower, as the film itself can trap further carriers. A bond is any contact within 0.45 Å of the covalent radii's sum that no third atom bridges at over 80°. Formation energies have the Fermi level at the method's own valence edge, and exchange atoms with fcc Ce and double hcp La. They leave out what the glass itself gained, where undoing the defect shows a gain. If the Ce held all the change, its formal valence would be the charge plus 3. An atom's spin or share is that in its Voronoi cell.", "charges_tried": ["+1", "0", "−1"], "site": "6 of 6", "place_angstrom": [2.39, 3.33, 6.77], "bonds_of_the_La_that_was_there_in_r2scan": "O at 2.32, O at 2.40, O at 2.43, O at 2.44, O at 2.51, O at 2.54 Å", "the_host_cells_atoms_by_number_of_bonds_in_r2scan": {"La": {"5": 3, "6": 23, "7": 14, "8": 2}, "O": {"3": 3, "4": 44, "5": 16}}, "structure_before_relaxing_made_from_the_r2scan_host": {"lattice_angstrom": [[11.763, 0.133, 0.508], [0.148, 12.619, -0.641], [0.507, -0.644, 12.442]], "positions_angstrom": {"La1": [4.9, 6.65, 0.11], "La2": [3.25, 6.05, 3.95], "La3": [11.26, 0.66, 9.32], "La4": [10.27, 8.8, 2.62], "La5": [8.41, 4.09, 10.87], "La6": [2.24, -0.14, 11.68], "La7": [8.56, 5.63, 2.0], "La8": [11.44, 1.19, 5.77], "La9": [11.15, 10.33, 11.17], "La10": [7.39, 9.09, 0.15], "La11": [10.57, 4.49, 8.13], "La12": [5.77, 4.69, 7.75], "La13": [5.37, 11.52, 13.13], "La14": [9.02, 0.75, 11.76], "La15": [5.88, 3.0, 1.33], "La16": [10.83, 2.67, 1.48], "La17": [8.22, 11.24, 5.18], "La18": [4.63, 0.29, 8.05], "La19": [3.09, 0.0, 4.68], "La20": [10.42, 10.08, 7.62], "La21": [5.29, 2.91, 4.64], "La22": [7.67, 7.21, 9.2], "La23": [2.41, 2.78, 2.23], "La24": [2.46, 9.59, 0.31], "La25": [1.73, 9.49, 4.25], "La26": [8.2, 12.56, 1.99], "La27": [4.46, 2.84, 10.71], "La28": [0.79, 7.15, 7.1], "La29": [11.17, 6.83, 11.3], "La30": [8.42, 7.64, 5.76], "La31": [1.03, 3.37, 10.28], "La32": [7.15, 10.84, 9.11], "La33": [8.69, 2.94, 4.54], "La34": [11.38, 5.59, 4.7], "La35": [5.13, 8.79, 6.54], "La36": [3.19, 6.36, 9.71], "La37": [1.31, 6.09, 0.81], "La38": [11.7, 11.97, 2.15], "La39": [7.97, 1.79, 7.76], "La40": [2.54, 10.24, 7.99], "La41": [5.28, 9.07, 2.79], "O42": [1.47, 4.91, 2.9], "O43": [10.33, 1.34, 3.71], "O44": [7.55, 0.8, 4.77], "O45": [3.27, 7.17, 1.8], "O46": [4.41, 1.22, 3.04], "O47": [1.11, 7.24, 4.57], "O48": [9.79, 9.48, 5.41], "O49": [9.73, 9.42, 0.28], "O50": [0.74, 4.85, 6.16], "O51": [6.69, 0.79, 0.65], "O52": [1.86, 7.25, 11.5], "O53": [3.02, 7.94, 7.86], "O54": [6.02, 2.31, 9.01], "O55": [9.95, 2.95, 6.5], "O56": [3.56, 10.74, 2.41], "O57": [0.97, 1.09, 1.41], "O58": [6.95, 3.37, 6.25], "O59": [11.13, 8.57, 9.47], "O60": [6.77, 7.31, 1.73], "O61": [8.06, 9.31, 7.71], "O62": [3.36, 11.28, 6.01], "O63": [6.32, 3.8, 12.03], "O64": [1.75, 2.03, 4.67], "O65": [10.68, 6.77, 1.2], "O66": [4.11, 1.57, 6.24], "O67": [8.5, 3.43, 0.53], "O68": [10.13, 4.22, 3.13], "O69": [8.18, 4.81, 8.68], "O70": [12.67, 11.51, 9.62], "O71": [6.72, 9.39, 4.86], "O72": [3.74, 2.07, 0.28], "O73": [3.93, 10.87, 11.56], "O74": [0.88, 9.51, 6.49], "O75": [3.46, 4.86, 11.63], "O76": [0.66, 9.4, 2.09], "O77": [10.22, 12.44, 6.68], "O78": [3.91, 8.33, 4.59], "O79": [7.13, 3.88, 3.13], "O80": [4.99, 10.53, 8.24], "O81": [4.28, 4.15, 2.76], "O82": [9.38, 6.87, 3.82], "O83": [7.45, 9.13, 10.51], "O84": [1.0, 11.84, 3.81], "O85": [10.2, 6.61, 6.96], "O86": [9.74, 0.25, 0.97], "O87": [6.65, 10.83, 1.75], "O88": [8.63, 6.46, 11.32], "O89": [9.62, 11.54, 9.63], "O90": [4.85, 8.98, 0.29], "O91": [0.86, 3.81, 0.19], "O92": [3.5, 4.12, 8.79], "O93": [6.42, 6.92, 7.04], "O94": [0.72, 11.12, -0.45], "O95": [9.54, 11.03, 2.99], "O96": [9.22, 2.01, 9.71], "O97": [11.63, 1.48, 11.48], "O98": [3.16, 1.04, 9.76], "O99": [0.98, 5.73, 9.03], "O100": [10.74, 4.51, 10.67], "O101": [6.94, -0.33, 7.74], "O102": [5.66, 6.17, 9.94], "O103": [4.16, 4.63, 5.79], "O104": [12.28, 2.61, 8.56], "Ce105": [2.39, 3.33, 6.77]}}, "gap_in_hse06_ev": 4.62, "gap_in_r2scan_ev": 3.64, "levels": [{"charges": "+1/0", "above_valence_edge_in_hse06_ev": 2.65, "below_conduction_edge_in_hse06_ev": 1.98, "above_valence_edge_in_r2scan_ev": 2.34}, {"charges": "0/−1", "above_valence_edge_in_hse06_ev": 3.99, "below_conduction_edge_in_hse06_ev": 0.64, "above_valence_edge_in_r2scan_ev": 3.25, "notes_on_hse06": ["Here a carrier lies mainly on the film's atoms beyond the defect's first neighbours at charge −1, in a trap that the film has anyway or that the defect made."]}], "vertical_levels": [{"from_charge": "+1", "to_charge": "0", "above_valence_edge_in_hse06_ev": 3.97, "below_conduction_edge_in_hse06_ev": 0.66}, {"from_charge": "0", "to_charge": "+1", "above_valence_edge_in_hse06_ev": 1.34, "below_conduction_edge_in_hse06_ev": 3.29}], "states_in_hse06": [{"charge": "+1", "unpaired_electrons": 0, "lowest_of_the_charges_tried_at_fermi_levels": "below 2.65 eV", "formation_energy_in_r2scan_ev": -2.32, "correction_included_in_hse06_ev": 0.06, "bonds_of_the_added_Ce": "O at 2.16, O at 2.24, O at 2.28, O at 2.30, O at 2.32, O at 2.36 Å", "unpaired_electrons_tried_in_either_method": [0], "starts": {"HSE06": 1, "r²SCAN": 6}, "largest_force_ev_per_angstrom": 0.045, "relaxed_positions_of_atoms_that_moved_over_0.15_angstrom": {"O50": [0.89, 4.79, 6.19], "O64": [1.7, 2.09, 4.91], "O66": [4.0, 1.66, 6.32], "O85": [10.28, 6.5, 6.86], "O92": [3.35, 4.01, 8.68], "O98": [3.3, 0.93, 9.84], "O103": [4.02, 4.52, 5.82]}}, {"charge": "0", "unpaired_electrons": 1, "carriers": "on or beside the defect", "lowest_of_the_charges_tried_at_fermi_levels": "above 2.65 eV and below 3.99 eV", "formation_energy_in_r2scan_ev": 0.02, "bonds_of_the_added_Ce": "O at 2.29, O at 2.37, O at 2.42, O at 2.42, O at 2.48, O at 2.49 Å", "atoms_with_most_spin": [{"atom": "Ce105", "spin": 1.0}], "unpaired_electrons_tried_in_either_method": [1], "starts": {"HSE06": 1, "r²SCAN": 9}, "largest_force_ev_per_angstrom": 0.017}, {"charge": "−1", "unpaired_electrons": 2, "carriers": "some trapped elsewhere in the film", "lowest_of_the_charges_tried_at_fermi_levels": "above 3.99 eV", "formation_energy_in_r2scan_ev": 3.27, "correction_included_in_hse06_ev": 0.06, "bonds_of_the_added_Ce": "O at 2.29, O at 2.38, O at 2.41, O at 2.42, O at 2.48, O at 2.49 Å", "atoms_with_most_spin": [{"atom": "Ce105", "spin": 1.0}, {"atom": "La32", "spin": 0.27, "from_the_added_atom_angstrom": 7.5, "bonds": "O at 2.23, O at 2.32, O at 2.32, O at 2.50, O at 2.76 Å"}, {"atom": "La14", "spin": 0.23, "from_the_added_atom_angstrom": 7.5, "bonds": "O at 2.35, O at 2.35, O at 2.41, O at 2.43, O at 2.44, O at 3.10 Å"}], "other_minima": [{"uncorrected_energy_over_this_in_hse06_ev": 0.09, "unpaired_electrons": 2}], "unpaired_electrons_tried_in_either_method": [2], "starts": {"HSE06": 2, "r²SCAN": 10}, "largest_force_ev_per_angstrom": 0.04, "relaxed_positions_of_atoms_that_moved_over_0.15_angstrom": {"La14": [8.79, 0.69, 11.79], "O51": [6.72, 0.96, 1.05], "O54": [5.96, 2.45, 8.86]}}]}